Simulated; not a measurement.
{"formula": "La4CoBi", "space_group": "C2/c", "property": "Bader charges", "method": {"name": "r²SCAN, with Bader's analysis of the density", "program": "our DFT code", "known_error": "In our tests on over 100 crystals, our DFT code's and VASP's mean charges of an element differed by 0.01 e in the median, and by about 0.3 e at most, in perchlorates, where our DFT code's match a calculation with all the electrons."}, "notes": ["Sites are numbered by element in the order of the structure's list, and are given only where an element's atoms differ by 0.05 e or more.", "A Bader charge is not an oxidation state: in a salt it's usually smaller, and in an alloy it also counts how the atoms share the space.", "Our own script averages the atoms' charges, and gives any maximum of the density on a bond between two like atoms of a non-metal or metalloid to those atoms.", "Electrons between the atoms, as in an electride, count as an atom's unless the density has a maximum there.", "The values leave out spin–orbit coupling.", "The remaining notes are on the crystal's structure and ground state.", "r²SCAN puts the magnetic metals Cr, Fe and Co too low in energy beside many of their compounds, so one that has been made can seem unstable, most of all where that element is among its competing phases."], "values": {"mean_charges_e": {"La": 0.86, "Co": -1.83, "Bi": -1.61}, "charges_of_unlike_sites_e": {"La1": 0.72, "La2": 0.99}, "mean_basin_volumes_Å3": {"La": 29.1, "Co": 27.9, "Bi": 44.6}}, "structure": {"cell": {"a": 15.307, "b": 6.186, "c": 8.322, "beta": 106.36}, "sites": [["La", "8f", 0.0871, 0.1463, 0.9379], ["La", "8f", 0.1813, 0.3879, 0.6452], ["Co", "4c", 0.25, 0.25, 0], ["Bi", "4e", 0, 0.3509, 0.25]], "relaxed_in": "r²SCAN", "starting_structure": "a calculated one from the Alexandria database"}, "ground_state": {"method": "r²SCAN", "program": "our DFT code", "energy_above_hull_meV_per_atom": 96, "magnetic_order": "none"}, "run_times": {"this_property": ["Our DFT code, r²SCAN single point with Bader charges (12 atoms, 240 k-points): 48 s on 16 vCPUs (Intel Xeon)."]}}